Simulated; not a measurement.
{"formula": "CrN", "space_group": "P-6m2", "property": "Raman spectrum", "method": {"name": "harmonic modes at Γ, from force constants by displacements in r²SCAN", "program": "The DFT code, with our own scripts for the modes and their symmetries", "known_error": "In our tests on 8 metals, half of 23 measured Raman lines were met within 2.1%, but three were 13 to 15% off."}, "notes": ["The lines' areas aren't calculated.", "The magnetic order has less symmetry than the atoms, and the modes are averaged over its domains, so any splitting that it causes is left out.", "Scattering by magnons is left out.", "The k-points can move a metal's low modes far: in our tests a denser mesh raised one by half in one metal, and made a large imaginary one real in another.", "Wavevectors q are in the reciprocal axes of the conventional cell.", "The remaining notes are on the crystal's structure and ground state.", "r²SCAN can give a metal moments that are too large, or that the real one lacks, and can choose the wrong order."], "caution": "Some of these results are doubtful; see the notes after them.", "structure": {"cell": {"a": 2.745, "c": 2.6}, "sites": [["Cr", "1a", 0, 0, 0], ["N", "1d", "1/3", "2/3", 0.5]], "relaxed_in": "r²SCAN", "starting_structure": "a calculated one from the Alexandria database"}, "values": {"lines_allowed_by_symmetry": 1, "strongest_line_cm-1": 549, "strongest_line_percent_of_area": null, "strongest_line_efficiency_1e-9_per_cm_per_sr": null, "total_efficiency_1e-9_per_cm_per_sr": null, "lines": [{"frequency_cm-1": 549, "symmetry": "E′", "kinetic_energy_and_motion": "N 79%, Cr 21%"}], "optical_modes_by_where_symmetry_allows_them": {"infrared": "A2″", "Raman and infrared": "E′"}}, "ground_state": {"method": "r²SCAN", "program": "dft", "energy_above_hull_meV_per_atom": 333, "magnetic_order": "antiferromagnetic"}, "notes_on_the_results": {"notes": ["In r²SCAN the crystal has no gap, so any laser would be in resonance.", "Its harmonic spectrum, by frozen waves in a larger cell than the primitive one, has a mode of 168i cm⁻¹ at q = (1/4, 1/4, 0), so the crystal may distort at 0 K, and all of this is for the undistorted structure. r²SCAN can invent an imaginary mode in a magnetic metal: in our test it gave a stable ferromagnet (hcp Co) a large one, in two programs.", "The remaining notes are on the crystal's structure and ground state.", "The crystal lies 333 meV per atom above another structure of this formula, a measured one (COD 9016422) in space group Fm-3m.", "In its magnetic order, a distortion strains the crystal by up to 0.8% and shifts atoms by up to 0.05 Å, which is averaged out in the structure that is given."]}, "run_times": {"this_property": ["r²SCAN finite-difference Γ-point phonons with their ground state (8 atoms, 1,372 k-points, spin-polarised): 11 min on 16 vCPUs (AMD EPYC)."]}}